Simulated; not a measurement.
{"formula": "CN5S5O3F", "space_group": "P-1", "property": "Bader charges", "method": {"name": "r²SCAN+rVV10, with Bader's analysis of the density", "program": "our DFT code", "known_error": "In our tests on over 100 crystals, our DFT code's and VASP's mean charges of an element differed by 0.01 e in the median, and by about 0.3 e at most, in perchlorates, where our DFT code's match a calculation with all the electrons."}, "notes": ["Sites are numbered by element in the order of the structure's list, and are given only where an element's atoms differ by 0.05 e or more.", "A Bader charge is not an oxidation state: in a salt it's usually smaller, and in an alloy it also counts how the atoms share the space.", "Our own script averages the atoms' charges, and gives any maximum of the density on a bond between two like atoms of a non-metal or metalloid to those atoms."], "caution": "The crystal's structure or ground state is in some doubt; see the notes after the results.", "structure": {"cell": {"a": 7.045, "b": 7.932, "c": 8.397, "alpha": 95.8, "beta": 94.7, "gamma": 105.35}, "sites": [["C", "2i", 0.1082, 0.0224, 0.1914], ["N", "2i", 0.0335, 0.353, 0.6638], ["N", "2i", 0.0821, 0.8457, 0.1087], ["N", "2i", 0.2883, 0.1253, 0.1762], ["N", "2i", 0.348, 0.8299, 0.4221], ["N", "2i", 0.4397, 0.7932, 0.1161], ["S", "2i", 0.0975, 0.3212, 0.8412], ["S", "2i", 0.1468, 0.7108, 0.4672], ["S", "2i", 0.2506, 0.7893, -0.0013], ["S", "2i", 0.3447, 0.3262, 0.2444], ["S", "2i", 0.5077, 0.8272, 0.2998], ["O", "2i", 0.0287, 0.9527, 0.7387], ["O", "2i", 0.2074, 0.4205, 0.1926], ["O", "2i", 0.4488, 0.5977, 0.7635], ["F", "2i", 0.3251, 0.3264, 0.4324]], "relaxed_in": "r²SCAN+rVV10", "starting_structure": "a measured one from the Crystallography Open Database"}, "values": {"mean_charges_e": {"C": 1.92, "N": -1.51, "S": 2.06, "O": -1.33, "F": -0.73}, "charges_of_unlike_sites_e": {"N1": -1.52, "N2": -1.37, "N3": -1.55, "N4": -1.59, "N5": -1.52, "S1": 1.43, "S2": 1.81, "S3": 1.45, "S4": 3.87, "S5": 1.77, "O1": -1.22, "O2": -1.38, "O3": -1.38}, "mean_basin_volumes_Å3": {"C": 4.0, "N": 14.6, "S": 15.5, "O": 17.4, "F": 14.9}}, "ground_state": {"method": "r²SCAN+rVV10", "program": "our DFT code", "energy_above_hull_meV_per_atom": 366, "magnetic_order": "none"}, "notes_on_the_results": {"notes": ["The remaining notes are on the crystal's structure and ground state.", "In our tests on crystals of molecules, so narrow a gap in r²SCAN+rVV10 was typically 25 to 40% narrower than HSE06's, which may itself be too narrow."]}, "run_times": {"this_property": ["Our DFT code, r²SCAN+rVV10 single point with Bader charges (30 atoms, 96 k-points): 34 s on 16 vCPUs (Intel Xeon)."]}}